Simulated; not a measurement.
{"series": "The residual resistivity of metals with Ti on sites of the host, about 25 for each 100 of all the crystal's sites", "what_changes": "the host", "about": "These values are gathered from the members' own records, and the series may have further members that aren't given here. A pair of members is compared in the methods that have both. The methods disagree on it if two put it in opposite orders, each by more than any stated margin, and it's otherwise too close to tell if one is within that margin. Signs are counted likewise. A percentage is null where the mean size is within the margin. Agreement between methods doesn't show that they're right.", "quantities": [{"quantity": "the residual resistivity, in µΩ·cm", "methods_and_checks": ["The Kubo–Greenwood formula on plane-wave DFT in VASP, with our own extrapolation from an added scattering rate η to none, in three random supercells of about 200 sites, with their atoms at rest after relaxations by a learned potential and then PBEsol. The cells' scatter leaves a value unsure by several per cent or more, in all the methods alike, so close members' order is unsure. We didn't calculate whether a crystal would hold so much disorder. We compared about 680 of our results with about 3 defects for each 100 sites, in PBEsol, with the dilute limit by another method and program, which they needn't match exactly. In hosts with ample carriers, about 530 defects with no spin gave a median of 0.99 times that limit, with four fifths between 0.78 and 1.22 times, and all between 0.3 and 2.5. Another 70 weak scatterers, whose limit is under 5 µΩ·cm, gave 0.8 to 2.3 times, and 34 that were run with spin 0.2 to 1.9. In semimetals and other hosts with few carriers, 46 gave 0.1 to 3.3 times. That leaves out the cases that we call unresolved and ten whose guests lay in another place, and no larger amount was compared. The functionals share these errors, so their spread is no bound on them. This method narrowly passed its lab check on crystals. r²SCAN (or PBEsol, for three with moments) was off by a factor of 1.32 on average, where our limit for passing is 1.35, against the measured residual resistivities of 21 crystals with 2 to 26% of vacancies or solutes. It gave 0.6 to 1.3 times the measured value, but 3.5 times for one nitride whose perfect crystal is unstable. It put in the right order all ten pairs that differ only in amount, and whose measured values differ by over 20%. None had interstitials or exchanged atoms, and none was of NiAl, TiN, Ru, Mo, Rh or Ir."], "members": [{"member": "Mo (bcc), with 25.0 for each 100 of all its sites", "r²SCAN": 22.2, "PBEsol": 20.7, "LDA": 20.1}, {"member": "Ta (bcc), with 25.0 for each 100 of all its sites", "note": "Spin–orbit coupling, which these values lack, raised the resistivity of a lone defect of their sort by 35% in our other runs.", "r²SCAN": 15.2, "PBEsol": 13.8, "LDA": 13.2}], "agreement": {"margin": 2.0, "all methods": {"on_each_member's_sign": {"agree": 2, "disagree": 0}, "on_each_pair's_order": {"agree": 1, "disagree": 0}}, "PBEsol against r²SCAN": {"on_each_member's_sign": {"agree": 2, "disagree": 0}, "on_each_pair's_order": {"agree": 1, "disagree": 0}, "mean_difference": -1.45, "mean_absolute_difference_as_percent_of_the_mean_size": 7.8, "mean_absolute_difference_in_changes_between_members_as_percent_of_their_mean_size": 1.4}, "LDA against r²SCAN": {"on_each_member's_sign": {"agree": 2, "disagree": 0}, "on_each_pair's_order": {"agree": 1, "disagree": 0}, "mean_difference": -2.05, "mean_absolute_difference_as_percent_of_the_mean_size": 11.0, "mean_absolute_difference_in_changes_between_members_as_percent_of_their_mean_size": 1.4}}}]}